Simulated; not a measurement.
{"formula": "ScCmO3", "space_group": "Pnma", "property": "refractive index and optical absorption", "method": {"name": "r²SCAN by independent particles, moved to HSE06's gap, without excitons, local fields, phonons or spin–orbit coupling", "program": "dft", "known_error": "We have no test on magnets, and in our tests on 54 other crystals with direct gaps over 1.2 eV, it missed the refractive index measured below the gap by 3% on average."}, "notes": ["In a magnet one shift for all transitions is crude, and those within an ion's own shell, which colour many such crystals, are missing. If p, d or f levels of Cm form a band edge, spin–orbit coupling mixes them, which can brighten a weak or forbidden transition, though not one that parity forbids, and can shrink the spread between polarisations. r²SCAN misplaces the f levels of Cm, so the transitions from or to them are unreliable.", "Spin–orbit coupling, which is left out, narrows the band gap by an estimated 0.52 eV, and may move the onsets by as much.", "The onsets share the error of HSE06's gap. We have no test on such magnets, and in our tests on four magnetic dioxides of actinides HSE06 missed the measured gap by 0.3 eV on average.", "Coordinates of k are in the reciprocal axes of the conventional cell.", "The remaining notes are on the crystal's structure and ground state.", "Nearly all the compounds of Cm from which the hull is built are copies of like elements' compounds, so a missing competing phase is likelier than usual.", "The gap in r²SCAN is typically 20 to 30% too narrow, by our tests.", "With spin–orbit coupling a gap in r²SCAN is usually too narrow, so it needn't be nearer the real one than the gap without.", "r²SCAN can choose the wrong magnetic order, or give one to a crystal that really has none."], "structure": {"cell": {"a": 5.784, "b": 8.006, "c": 5.545}, "sites": [["Sc", "4a", 0, 0, 0], ["Cm", "4c", 0.0568, 0.25, 0.4832], ["O", "4c", 0.457, 0.25, 0.6143], ["O", "8d", 0.1982, 0.56, 0.6965]], "relaxed_in": "r²SCAN", "starting_structure": "a guess, made by putting other elements into another crystal's structure, with its cell estimated from like compounds, by learned potentials and a fit to DFT's volumes"}, "values": {"refractive_index_at_long_wavelengths": 2.07, "electronic_permittivity": 4.3, "refractive_index_at_589_nm": 2.11, "refractive_index_at_589_nm_by_polarisation": {"along a": 2.12, "along b": 2.08, "along c": 2.13}, "birefringence_at_long_wavelengths": 0.042, "birefringence_at_589_nm": 0.045, "abbe_number": 44, "onset_of_direct_absorption_at_1_per_μm_eV": 5.84, "onset_above_band_gap_eV": 0.12, "onset_of_direct_absorption_at_10_per_μm_eV": 6.02, "direct_absorption_at_589_nm_per_μm": 0, "efficiency_of_an_ideal_solar_cell_0.5_μm_thick_by_direct_absorption_percent": 0.0}, "ground_state": {"method": "r²SCAN", "program": "dft", "energy_above_hull_meV_per_atom": 0, "magnetic_order": "antiferromagnetic"}, "notes_on_the_results": {"notes": ["Every transition is moved up by 1.79 eV, which makes the least direct gap 5.80 eV, as in HSE06. The band gap in HSE06 is 5.72 eV, and without phonons nothing is absorbed between the two.", "The transition across r²SCAN's least direct gap, at a point near k = (0, 0.1, 0), is weak: its Kane energy 2|p|²/m is 0.10 eV, as a mean over polarisations (0.00 along a, 0.01 along b and 0.30 along c). The first transition at that point whose mean Kane energy is 1 eV or more lies 1.48 eV higher.", "Some polarisation reaches 1 per μm at 5.81 eV, and at 5.93 eV all of them do, a spread of 0.13 eV. By axis, it is first reached at 5.88 eV along a, 5.93 eV along b and 5.81 eV along c.", "Up to 13 eV, the mean ε₂, smoothed by 0.1 eV, has peaks of 3.1 at 6.4 eV, 6.4 at 8.9 eV and 6.4 at 11.0 eV."]}, "run_times": {"this_property": ["HSE06 single point with band energies (20 atoms, 24 k-points, bands at 8 k-points, spin-polarised): 6.6 min on 16 vCPUs (Intel Xeon).", "r²SCAN single point with independent-particle optics, 2 runs (20 atoms, 150 k-points, spin-polarised): 81 s (1 k-point for the optics, 102 empty bands) and 20 min (125 empty bands, k·p interpolation between the k-points) on 16 vCPUs (Intel Xeon).", "Together these used 7.4 vCPU-hours."]}}